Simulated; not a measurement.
{"formula": "BaPt5", "space_group": "P6/mmm", "property": "phonon-limited electrical resistivity", "method": {"name": "Harmonic phonons and their coupling to the electrons by linear response in r²SCAN, without spin–orbit coupling, and then the Boltzmann equation, whose result our own script scales to the converged plasma energy", "program": "dft", "known_error": "In our tests it gave 0.35 to 1.6 times the measured resistivities of 37 compounds, and typically 0.85 times."}, "notes": ["The mesh of phonons stands for a supercell 11 Å wide. The electrons' smearing of 0.4 eV, with which the phonons were calculated, can hide a weak charge-density wave. For the sums over the Fermi surface, the phonons and their coupling were interpolated onto a much denser mesh.", "The resistivity that is given without an axis is the inverse of the conductivity's mean over directions, the mean free path is a mean too, and the plasma energy a root mean square.", "Spin–orbit coupling is left out, which may matter with Pt.", "In our tests on 20 superconductors, λ in r²SCAN was typically 1.5 times the value inferred from experiment."], "values": {"resistivity_300K_microohm_cm": 21, "resistivity_by_axis_300K_microohm_cm": {"a": 23, "c": 17}, "resistivity_rise_300K_percent_per_K": 0.35, "resistivity_77K_microohm_cm": 4.3, "resistivity_of_8nm_wire_along_best_of_three_axes_300K_microohm_cm": 25, "current_weighted_mean_free_path_300K_nm": 7.8, "drude_lifetime_300K_fs": 12, "electronic_thermal_conductivity_by_wiedemann_franz_300K_W_per_m_K": 35, "plasma_energy_eV": 4.4, "plasma_energy_by_axis_eV": {"a": 4.0, "c": 5.0}, "root_mean_square_fermi_speed_1e6_m_per_s": 0.53, "states_of_both_spins_at_fermi_level_per_eV_per_atom": 0.51, "electron_phonon_coupling_lambda": 0.31, "transport_electron_phonon_coupling": 0.35, "phonon_energy_below_which_half_of_the_transport_coupling_lies_meV": 10, "phonon_energy_below_which_half_of_the_resistivity_at_77K_lies_meV": 9.9}, "structure": {"cell": {"a": 5.572, "c": 4.323}, "sites": [["Ba", "1a", 0, 0, 0], ["Pt", "2c", "1/3", "2/3", 0], ["Pt", "3g", 0.5, 0, 0.5]], "relaxed_in": "r²SCAN", "starting_structure": "a calculated one from the Materials Project"}, "ground_state": {"method": "r²SCAN", "program": "dft", "energy_above_hull_meV_per_atom": 0, "magnetic_order": "none"}, "notes_on_the_results": {"notes": ["In μΩ cm, the resistivity is 1207 times the transport coupling, λ_tr, over the square of the plasma energy in eV, times 0.98 for how fully 300 K excites the phonons, and times 0.95 for the rest: the current favours the states that scatter least, and the bands change within kT of the Fermi level. The rise with temperature and the value at 77 K are by Ziman's formula, which at 77 K lay 10 to 80% above the full Boltzmann equation in our tests.", "The wire is a square one along c, the best of three directions at right angles, whose walls scatter every electron diffusely. Wires in other directions may differ: in our two tests on cubic metals, they gave up to 7% more in NiAl, and about twice as much in ReO₃.", "The mean free path isn't scaled to the converged plasma energy, and its convergence with the mesh for the Fermi surface wasn't checked. With an eighth of the points on the mesh for the Fermi surface, the resistivity comes out 6% higher, and changes by up to 7% along single directions, and the wire's differs by 5%. That is usually mostly the coarser mesh's own error, and no error bar. The density of states on the mesh for the Fermi surface is 5% above the converged one, so λ is probably about as much too high. The figure that is given for the states at the Fermi level is the converged one, and not the mesh's. The phonons' own mesh wasn't refined. At q = (0, 0, 0.5) and q = (0.5, 0, 0.5) in the reciprocal axes of the cell that is given, where a distortion would double the primitive cell, the phonons are merely interpolated, so an instability there could be missed."]}, "run_times": {"this_property": ["r²SCAN single point, 2 runs (6 atoms): 5 s (96 k-points) and 14 s (972 k-points) on 4 vCPUs (AMD EPYC).", "r²SCAN relaxation (6 atoms, 441 k-points, 4 steps): 14 s on 4 vCPUs (AMD EPYC).", "r²SCAN relaxation (6 atoms, 972 k-points, 4 steps): 7 s on 16 vCPUs (AMD EPYC).", "r²SCAN DFPT electron–phonon coupling with its ground state, Boltzmann resistivity and Eliashberg equations (6 atoms, 324 k-points, 12-point q-mesh, 6,144-point fine k- and q-mesh): 40 min on 16 vCPUs (AMD EPYC).", "Together these used 11 vCPU-hours."]}}